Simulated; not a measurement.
{"step": "O3* → O2* + O*", "covered_by": "O*, 6 in the cell, or 6.0 a nm²", "face": "Rh(111)", "about": "Part of a network of reactions for the thermal atomic layer deposition of Rh on itself. The slab was cut from the crystal at rev-vdW-DF2's lattice (a = 3.811 Å), and is 6.6 Å thick, with its lowest 50% of atoms held. In rev-vdW-DF2's tests of this slab with Cl, CO and an adatom, a finer k-mesh than the energies' moved an energy of adsorption by up to 0.01 eV (0.6%), a wider cell (where the site was the same) by 0.04 eV (2.1%), and more held layers by 0.06 eV (3.0%), where the percentages are of those energies' mean size. The clean slab has no moment in rev-vdW-DF2, but r²SCAN+rVV10 has a magnetic state that is 3 meV an atom lower, which isn't used.", "method": "Plane-wave PAW DFT in our DFT code. rev-vdW-DF2 made the structures and vibrations, from starts that learned potentials proposed, and r²SCAN+rVV10, optB88-vdW and RPBE are single points on those structures. optB88-vdW is close kin to rev-vdW-DF2, so their agreement shows little. RPBE has no dispersion, so it binds large fragments too weakly, to the slab and to each other. A star marks what is adsorbed. Energies are electronic, with no zero-point energy unless they say so. PET-MAD ran with D3 dispersion. The slab is Rh64, with its lowest 32 atoms held, in a cell of 1.01 nm² by 22.5 Å, with a dipole correction. Its k-mesh is 2×2 shifted for structures and 3×3 shifted for energies, which are extrapolated from a Gaussian smearing of 0.2 eV. Each energy had a search for lower electronic states. rev-vdW-DF2's also tested for a magnet, and the other methods have spin only where it found one. In a bond or a structure the slab's atoms are marked (s) and the layer's (l), and z is from the slab's highest atom under the layer alone. Atoms count as bonded within 1.22 times the sum of their covalent radii plus 0.1 Å, and hollows of different stacking aren't told apart. Wavenumbers are with the slab held still, so by the reduced mass the stretch of a bond to one of its atoms is too low, by up to about half where that atom is much the lighter. The layer is held still too, so the stretch of a heavy atom's bond to one of its light atoms can be several times too low. The layer's copies are spectators, and whatever the equation names is added to them. Every structure has that same count, which stay whole on the slab but are arranged anew, and its energy is taken against the layer alone, as its own search arranged it, which needn't be the lowest way. What is added can squeeze the spectators into the rest of a small cell, which can cost more than on a wide face at this coverage. Only a metal atom that is added, bare or in a complex, may bond to spectators, and not if one of its ligands is their like. Any other bond to one counts as another species, and so as another step. Whether such a layer would form, or last at a process's temperature, isn't tested here. Each reactant and product is at its lowest found, in a cell of its own with the whole layer. But O3* was sought by landing the free molecule, so a lower form may lie behind a barrier. A path may pass through such a form, and the values still count from the given one.", "the_layer_alone_in_rev-vdW-DF2": {"copies_by_their_bonds": {"O to 3 Rh": 6}}, "search": "The learned potential PET-MAD began 18 scans and 40 guesses with the bonds half made, tried tops in 112 further arrangements of the spectators, and refined the lowest. DFT tried 3 of its lowest paths, and a lower one may exist. Moves between sites, of the spectators too, are taken to be faster than the step.", "known_errors": ["Against 15 barriers of small molecules on Ru, Rh, Ir and NiAl, derived from measurements (three are those of functionals that match molecular beams, one of them RPBE), the mean absolute error was 0.41 eV (46% of the mean size) in rev-vdW-DF2, 0.50 (55%) in r²SCAN+rVV10, 0.35 (39%) in optB88-vdW and 0.16 (18%) in RPBE. On average rev-vdW-DF2 put the 7 from the gas 0.56 eV (77%) too low, the 5 splittings on the surface 0.29 eV (31%) too low and the 3 recombinations 0.28 eV (22%) too high. In rev-vdW-DF2, 29 differences between them of over 0.2 eV (0.87 on average) were 58% off, and 86% had the right sign. So rev-vdW-DF2 missed our pass mark (0.2 eV and 25%, with differences under 50% off and 85% right in sign). RPBE met it. Trends between faces are barely tested. No measured case had a halogen, a precursor or a large ligand, or was on Mo or a silicide.", "That check is of clean faces. Among spectators only two values were checked, water's binding among O on Ru and CO's barrier to burning among O on Rh (with 0.44 of a layer, against the measured 0.5), and the mean absolute error was 0.18 eV (20% of the mean size) in rev-vdW-DF2, 0.33 (37%) in r²SCAN+rVV10, 0.18 (21%) in optB88-vdW and 0.27 (30%) in RPBE. These are too few for a pass.", "A lower arrangement may exist. A fragment that is no step's reactant has seldom had such a start.", "Of 161 random states and tops on covered faces, a search twice as long from another seed found one lower by over 0.1 eV for 29 (18%), by 1.12 eV at most, and only a higher one for 25. It found one for 1 of the 2 that had none.", "In 14 random cases with no spin in the narrower cells, VASP's r²SCAN+rVV10 gave the saddles' heights over their two ends within 0.008 eV of this program's on average (1.0% of their mean size), and 0.04 eV at worst."], "outcome": "The top is a saddle that was converged on DFT's forces, with a negative curvature along its mode. DFT relaxations from its two sides gave the structures before and after it. Those could stop at 0.05 eV/Å, so either may be a shelf and no true minimum.", "top_above_the_reactants_eV": {"covered": {"rev-vdW-DF2": 0.03, "r²SCAN+rVV10": 0.05, "optB88-vdW": 0.02, "RPBE": 0.04, "range": "0.03 eV, of values near zero (0.03 eV without RPBE)"}}, "top_above_the_free_molecule_eV": {"covered": {"rev-vdW-DF2": -2.22, "r²SCAN+rVV10": -2.59, "optB88-vdW": -2.3, "RPBE": -1.19, "range": "1.40 eV, 67% of their mean size (0.37 eV without RPBE)", "signs": "agree"}}, "top_above_the_products_eV": {"covered": {"rev-vdW-DF2": 2.1, "r²SCAN+rVV10": 2.39, "optB88-vdW": 2.07, "RPBE": 1.86, "range": "0.53 eV, 25% of their mean size (0.32 eV without RPBE)"}}, "reaction_energy_eV": {"covered": {"rev-vdW-DF2": -2.07, "r²SCAN+rVV10": -2.33, "optB88-vdW": -2.05, "RPBE": -1.82, "range": "0.51 eV, 25% of their mean size (0.28 eV without RPBE)", "signs": "agree"}}, "entrance": "PET-MAD pressed the molecule through the layer onto the slab and lifted it off in several ways, and DFT relaxed only the highest point of the lowest one or two, with the height of its centre held and springs that keep its bonds from stretching far, which can raise it. A point whose layer then moved by over 0.8 Å is passed over, so the easiest way in may be lower. It lay 2.9 Å from the slab, and at -0.30 eV against the free molecule in rev-vdW-DF2. So no clear barrier over the gas was seen, but the potential may hide one further in.", "rates": {"about": "By transition-state theory, at kT/h over the highest in free energy of the top and the two sides, with no tunnelling, diffusion or count of equivalent paths. Where two fragments meet, a constant is per site, and is to be multiplied by both coverages. The adsorbate's atoms vibrate harmonically on a rigid slab, with imaginary modes and those under 50 cm⁻¹ raised to that, which understates the entropy of what is loosely bound. They leave out the layer's own vibrations and the entropy of its arrangements.", "°C": [200, 300, 400], "forward": {"rev-vdW-DF2_zero_point_change_to_the_top_eV": -0.02, "rev-vdW-DF2_prefactor_over_the_top_at_300_°C_per_s": "6.7e+12", "log10_rate_constant_per_s": {"rev-vdW-DF2": [12.7, 12.8, 12.8], "r²SCAN+rVV10": [12.4, 12.5, 12.6], "optB88-vdW": [12.8, 12.8, 12.8], "RPBE": [12.6, 12.7, 12.7], "range": [0.4, 0.3, 0.2], "range_without_RPBE": [0.4, 0.3, 0.2]}}, "backward": {"rev-vdW-DF2_zero_point_change_to_the_top_eV": -0.05, "rev-vdW-DF2_prefactor_over_the_top_at_300_°C_per_s": "3.1e+13", "log10_rate_constant_per_s": {"rev-vdW-DF2": [-8.4, -4.6, -1.8], "r²SCAN+rVV10": [-11.5, -7.1, -4.0], "optB88-vdW": [-8.2, -4.3, -1.6], "RPBE": [-5.9, -2.5, 0.0], "range": [5.6, 4.6, 4.0], "range_without_RPBE": [3.3, 2.8, 2.4]}}, "from_the_gas": {"about": "Of an ideal gas that is trapped at every collision, and then either leaves or takes this step, on 15 sites a nm². It assumes a free way to where the path begins, which may be a ready hole in the layer, so the real chance may be orders of magnitude lower.", "collisions_per_site_and_s_at_10_Pa": [12000.0, 11000.0, 9800.0], "log10_chance_per_collision_if_the_way_in_is_free": {"rev-vdW-DF2": [0.0, 0.0, 0.0], "r²SCAN+rVV10": [0.0, 0.0, 0.0], "optB88-vdW": [0.0, 0.0, 0.0], "RPBE": [0.0, 0.0, 0.0], "range": [0.0, 0.0, 0.0], "range_without_RPBE": [0.0, 0.0, 0.0]}}}, "in_rev-vdW-DF2": {"apart": {"O3*": "O to 1 Rh; O to 2 Rh", "O*": "O to 3 Rh", "O2*": "O to 1 Rh; O to 2 Rh"}, "along_the_path": {"before": {"eV_against_the_top_on_the_structures_mesh": -0.03, "parting_O2–O3_Å": 1.39, "bonded": "O to 1 Rh; O to 2 Rh"}, "top": {"eV_against_the_top_on_the_structures_mesh": 0.0, "parting_O2–O3_Å": 1.53, "bonded": "O to 1 Rh; O to 2 Rh"}, "after": {"eV_against_the_top_on_the_structures_mesh": -0.93, "parting_O2–O3_Å": 2.77, "bonded": "O to 1 Rh; O to 3 Rh"}}, "at_the_top": {"bonds_to_the_slab_Å": {"O1–Rh(s)": [1.99], "O3–Rh(s)": [2.06, 2.07]}, "own_bonds_Å": {"O1–O2": 1.34, "O2–O3": 1.53}, "bader_charge_e": -0.69, "bader_charges_e": {"O1": -0.3, "O2": 0.04, "O3": -0.42}, "work_function_eV": {"the_layer_alone": 6.18, "with_it": 6.35}, "wavenumbers_cm-1": "331i 128 149 159 337 356 410 607 881", "to_the_nearest_spectators_Å": ["O3–O(l) 2.92", "O3–O(l) 2.96", "O1–O(l) 3.17"], "structure_Å": "O1 0.00 0.00 1.84; O2 0.27 1.14 2.49; O3 0.18 2.37 1.57; Rh(s) 0.14 -0.10 -0.14; Rh(s) -1.17 2.27 -0.01; Rh(s) 1.47 2.25 -0.04; O(l) 2.89 1.41 1.13; O(l) -2.57 1.36 1.11; O(l) 0.13 -3.09 1.13"}}, "notes": ["On the clean face's lowest proposed path DFT found no saddle, as it only falls towards the products, so there is no top to compare."], "doubts": ["Some of these results are doubtful; see the notes after them."], "notes_on_the_results": {"doubts": ["In rev-vdW-DF2 3 of 5 starts of O3* didn't stay as they were. The lowest of those became O2* + O*, 1.89 eV below the given state, which may be short-lived.", "On PET-MAD 24 of 56 starts of O3* broke up, so it may split where it reaches the slab, as most of those starts put it in a ready hole in the layer. Its state is only the lowest that stayed whole.", "In rev-vdW-DF2 1 of 3 starts of O2* on the clean face didn't stay as they were. The lowest of those became 2 O*, 2.59 eV below the given state, which may be short-lived."]}, "run_times": ["a search for a fragment's layers with the learned potential PET-MAD (84 atoms): 712 s on 16 vCPUs (AMD EPYC).", "anneals by molecular dynamics, and relaxations with a learned potential, and not DFT (70 atoms): 103 s on one shared H100.", "relaxations with a learned potential, and not DFT (70 atoms): 1 s on one shared H100.", "rev-vdW-DF2 relaxation of a slab in our DFT code, 4 runs (70 atoms): 34 to 56 s each on 16 vCPUs (AMD EPYC).", "rev-vdW-DF2 single point on a slab in our DFT code, with a search for lower electronic states, 3 runs (70 to 73 atoms): 15 to 1,182 s each on 16 vCPUs (AMD EPYC, Intel Xeon).", "a search for a fragment's poses with the learned potential PET-MAD (67 atoms): 278 s on 16 vCPUs (AMD EPYC).", "a search for a step's saddles with the learned potential PET-MAD, 2 runs (67 to 73 atoms): 606 to 1,154 s each on 16 vCPUs (AMD EPYC).", "a search for a fragment's poses among spectators with the learned potential PET-MAD (73 atoms): 408 s on 16 vCPUs (AMD EPYC).", "rev-vdW-DF2 search for a saddle and its ends in our DFT code, with the learned potential PET-MAD choosing the steps (73 atoms): 1,035 s on 16 vCPUs (Intel Xeon).", "r²SCAN+rVV10 single point on a slab in our DFT code, with a search for lower electronic states, 2 runs (70 to 73 atoms): 150 to 303 s each on 16 vCPUs (AMD EPYC, Intel Xeon).", "optB88-vdW single point on a slab in our DFT code, with a search for lower electronic states, 2 runs (70 to 73 atoms): 65 to 89 s each on 16 vCPUs (Intel Xeon).", "RPBE single point on a slab in our DFT code, with a search for lower electronic states, 2 runs (70 to 73 atoms): 28 to 33 s each on 16 vCPUs (AMD EPYC).", "rev-vdW-DF2 force constants of an adsorbate by finite differences in our DFT code (73 atoms): 567 s on 16 vCPUs (Intel Xeon)."]}